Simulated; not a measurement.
{"formula": "Sr6YAl(BO3)6", "space_group": "R-3", "property": "point defect", "of": {"defect": "La on Sr's site"}, "method": {"name": "HSE06 supercell at one k-point, with the atoms held where r²SCAN left them after a search in PBEsol, and corrected for its size", "program": "VASP 6.6.1, with our DFT code for the band gap and the permittivities, and pydefect 0.10.1 for the correction"}, "notes": ["Charges from +1 to −3 were calculated, in a supercell of 128 atoms whose images lie 12.2 Å apart. There, at one mean-value k-point, away from Γ, VASP relaxed 19 defect structures with PBEsol, and then, with r²SCAN, the best at each charge that the defect held. A relaxation stops, often at its first step in the second functional, once it is predicted to gain under 4 meV more in the first or 8 meV in the second, and that gain is counted. One that runs out of steps may have up to 50 meV left. The size correction (after Kumagai and Oba) uses a static permittivity of 10.1 to 10.4 by axis.", "VASP then ran HSE06 on five of the defect's structures and on the perfect cell, with the atoms held. Those are the states that were stable in r²SCAN or might become so, with any other spin that lay lowest in PBEsol but that neither of the two could hold, and the hybrid hasn't tested any other charge. The valence-band top is the perfect cell's highest level, moved by r²SCAN's step from its k-point to the true top, and the gap of 6.8 eV is HSE06's by our DFT code.", "Where La has a partly filled d or f shell, its levels are less sure, since its structures and spins come from semilocal functionals, and a hybrid too can misplace such a shell.", "This La has its usual valence at a charge of +1, so at −1 and −3 the last electrons may be trapped on the host's atoms beside it. Only the nearest neighbours are listed, so longer bonds may be left out.", "The remaining notes are on the crystal's structure and ground state.", "The gap in r²SCAN is typically 20 to 30% too narrow, by our tests."], "caution": "Some of these results are doubtful; see the notes after them.", "values": {"host_band_gap_eV": 6.82, "stable_charges": [1, -1, -3], "transition_levels": [{"charges": "+1/-1", "above_valence_band_eV": 5.69, "below_conduction_band_eV": 1.13}, {"charges": "-1/-3", "above_valence_band_eV": 6.37, "below_conduction_band_eV": 0.45}]}, "structure": {"cell": {"a": 12.164, "c": 9.089}, "sites": [["Sr", "18f", 0.042, 0.4725, 0.3045], ["Y", "3a", 0, 0, 0], ["Al", "3b", 0, 0, 0.5], ["B", "18f", 0.0573, 0.1901, 0.244], ["O", "18f", 0.0088, 0.2633, 0.195], ["O", "18f", 0.0312, 0.8701, 0.151], ["O", "18f", 0.0413, 0.1494, 0.3884]], "relaxed_in": "r²SCAN", "starting_structure": "a calculated one from the Materials Cloud three-dimensional crystals database, as copied in the data set Massive Atomic Diversity"}, "ground_state": {"method": "r²SCAN", "program": "our DFT code", "energy_above_hull_meV_per_atom": 0, "magnetic_order": "none"}, "notes_on_the_results": {"notes": ["As the Fermi level rises through the gap, the defect's charge goes from +1 to −1, then −3. (+1/−1) lies 5.69 eV above the valence-band top and 1.13 eV below the conduction-band bottom. It takes more than one electron at once (negative U), and there the charge 0 lies 0.15 eV higher. (−1/−3) lies 6.37 eV above the valence-band top and 0.45 eV below the conduction-band bottom. It takes more than one electron at once (negative U), and there the charge −2 lies 0.19 eV higher.", "Counting from the valence-band top, the study from r²SCAN's energies, in the same gap, has (+1/−1) at 5.66 eV; (−1/−3) at 6.33 eV.", "At a charge of +1, it has 9 O at 2.49 to 2.77 Å and 3 B at 2.86 to 3.02 Å, where Sr had 9 O at 2.52 to 2.83 Å and 3 B at 2.89 to 3.02 Å. At a charge of −1, it has 8 O at 2.38 to 2.84 Å and 3 B at 2.68 to 3.13 Å, where Sr had 9 O at 2.52 to 2.83 Å and 3 B at 2.89 to 3.02 Å (of which 1 O is now 3.11 Å away), and lies 0.3 Å off the site. At a charge of −3, it has 7 O at 2.39 to 2.81 Å and 3 B at 2.76 to 3.02 Å, where Sr had 9 O at 2.52 to 2.83 Å and 3 B at 2.89 to 3.02 Å (of which 2 O are now 2.95 to 3.14 Å away), and lies 0.3 Å off the site.", "In the study in r²SCAN, the last electron at a charge of −3 is bound hardly more deeply, if at all, than one that traps itself in the perfect crystal, which gains 1.00 eV with its self-interaction avoided. So it may belong or pass to the host, and that charge may not be stable. HSE06 often makes so wide a gap too narrow, by a few tenths of an eV or, in the widest, by over 2 eV, so levels may lie further from one edge or both than is given, and one just inside the true gap may be missed."], "on_the_method": {"known_error": "Twenty donors' levels were 0.13 eV from measured ones on average, but the eight deeper than 0.1 eV were 0.3 off and the worst 1.2."}}, "run_times": {"this_property": ["Our DFT code, r²SCAN single point (32 atoms, 3×3×3 k-mesh): 13 s on 4 vCPUs (AMD EPYC).", "Our DFT code, HSE06 single point with band energies (32 atoms, 3×3×3 k-mesh, bands at 1 k-point): 1.7 min on 16 vCPUs (Intel Xeon).", "Our DFT code, r²SCAN single point with band energies (32 atoms, 4×4×4 k-mesh, bands at 4 k-points): 12 s on 16 vCPUs (Intel Xeon).", "Our DFT code, r²SCAN DFPT Γ-point phonons, permittivity and Born charges with their ground state (32 atoms, 3×3×3 k-mesh, further k-points of its own for the field's response): 59 s on 16 vCPUs (AMD EPYC).", "pydefect, finite-size charge corrections, 24 runs: 2 to 4 s each on 4 vCPUs, summing to 55 s.", "Its runs, timed or not, include those on the perfect crystal, and the semilocal search for the defect's structures."]}}